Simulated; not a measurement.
{"formula": "MnGa2Se4", "space_group": "P-42m", "property": "surface energy and band edges", "of": {"face": "(1 1 1)", "terminations": ["Se, with MnGa2 at 2.51 Å beneath it as cut", "Se, with 2 Se at 0.14 Å and MnGa2 at 0.93 Å beneath it as cut"]}, "method": {"name": "r²SCAN+rVV10 on a slab", "program": "dft"}, "notes": ["The cut isn't flat, but goes round some atoms.", "The cut breaks 7.5 Ga–Se (2.42 Å) bonds per nm², for the two new faces together.", "The slab's two sides differ, so its energy and stress are their means, and any pair of numbers is in the order of the terminations.", "The slab is bare and stoichiometric. A learned potential (PET-OMat) chose its cut.", "The remaining notes are on the crystal's structure and ground state.", "Without a U, the gap in r²SCAN+rVV10 of a compound with moments on an open d shell can be several times too narrow.", "r²SCAN+rVV10 can choose the wrong magnetic order, or give one to a crystal that really has none."], "caution": "Some of these results are doubtful; see the notes after them.", "values": {"mean_surface_energy_J_per_m2": null, "ionisation_energy_eV": null, "electron_affinity_eV": null}, "structure": {"cell": {"a": 5.443, "c": 5.796}, "sites": [["Mn", "1a", 0, 0, 0], ["Ga", "2f", 0.5, 0, 0.5], ["Se", "4n", 0.2687, 0.2687, 0.2469]], "relaxed_in": "r²SCAN+rVV10", "starting_structure": "a calculated one from the Alexandria database", "slab": {"atoms": 84, "thickness_A": 19.2, "surface_cell": {"a": 7.7, "b": 13.92, "gamma": 90.0}}}, "ground_state": {"method": "r²SCAN+rVV10", "program": "dft", "energy_above_hull_meV_per_atom": 11, "magnetic_order": "antiferromagnetic"}, "notes_on_the_results": {"notes": ["As cut, the slab has an electric field inside, from a polar cut or from charge that passes between its sides, and it wasn't relaxed. Another termination of this face needn't have one. Such a field tilts a slab's levels, and makes its energy depend on its thickness. So its figures are unreliable, and none is given as a value.", "The remaining notes are on the crystal's structure and ground state.", "The crystal lies 11 meV per atom above another structure of this formula, a measured one (COD 7222755) in space group I-4."], "on_the_method": {"known_error": "None applies, since it gives no value."}}, "run_times": {"this_property": ["The learned potential PET-OMat, first guess at the structure, which DFT may not use (14 atoms): 13 s on 4 vCPUs (AMD EPYC).", "The learned potential PET-OMat, screening and relaxations of candidate slabs, 4 runs (at most 96 atoms): from 71 s (1 face) to 6.4 min (13 faces) on 16 vCPUs (AMD EPYC), summing to 11 min.", "r²SCAN+rVV10 relaxation in a fixed cell, 6 runs (spin-polarised, cell with vacuum): from 60 s (28 atoms, 9 k-points, 5 steps) to 4.8 min (84 atoms, 8 k-points, 7 steps) on 16 vCPUs, summing to 14 min.", "r²SCAN+rVV10 single point, 17 runs (spin-polarised): from 21 s (14 atoms, 96 k-points) to 11 min (70 atoms, 36 k-points, cell with vacuum) on 16 vCPUs, summing to 46 min.", "r²SCAN+rVV10 single point, 2 runs (14 atoms, spin-polarised): 25 s (48 k-points) and 59 s (63 k-points) on 4 vCPUs (Intel Xeon).", "r²SCAN+rVV10 single point with band energies, 3 runs (spin-polarised, cell with vacuum): from 1.7 min (42 atoms, 16 k-points, bands at 16 k-points) to 7.5 min (70 atoms, 9 k-points, bands at 14 k-points) on 16 vCPUs, summing to 14 min.", "r²SCAN+rVV10 single point with band energies (14 atoms, 36 k-points, bands at 1 k-point, spin-polarised): 21 s on 4 vCPUs (Intel Xeon).", "HSE06 single point with band energies (14 atoms, 36 k-points, bands at 1 k-point, spin-polarised): 51 s on 16 vCPUs (Intel Xeon).", "HSE06 single point, 3 runs (spin-polarised, cell with vacuum): from 2.6 min (28 atoms, 9 k-points) to 9.8 min (56 atoms, 6 k-points) on 16 vCPUs, summing to 20 min.", "Together these used 28 vCPU-hours.", "These runs were for 5 cuts of its faces together."]}}